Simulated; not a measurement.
{"formula": "SrAuZnGa2", "space_group": "I-4m2", "property": "relaxed structure and formation energy", "method": {"name": "r²SCAN", "program": "dft", "known_error": "On alloys and other crystals with few anions or none in our tests, it missed measured formation enthalpies by 0.05 eV per atom and volumes by 1.5% on average. Its competing phases and elements may have used any of our builds. Put on one zero, their energies agreed within 0.13 meV per atom in nine of ten, but about one magnetic run in fifty ended in another state."}, "notes": ["A learned potential took the relaxation's first steps, and DFT finished it. No distortion of lower symmetry was looked for, except any that an order of spins or orbitals brings, so the crystal may be unstable against one.", "The values with spin–orbit coupling rest on a further run, with no atom moved. All the others leave it out.", "The hull is built from a list of measured and predicted phases of these elements, in the same method. Most of those were relaxed by a learned potential and then loosely by DFT, which in a few left the potential's cell as it was.", "In our tests the cohesive energies of 22 transition metals missed by 0.4 eV per atom on average, and a compound carries its elements' errors in proportion.", "The states at the Fermi level are averaged over about 0.1 eV.", "The formation energy is relative to fcc Sr (ferromagnetic in r²SCAN, unlike the real metal; the moments lower that metal by about 8 meV per Sr atom), fcc Au, hcp Zn and α-Ga.", "Our list of phases has no other structure of this formula, so none was compared."], "structure": {"cell": {"a": 4.433, "c": 10.591}, "sites": [["Sr", "2a", 0, 0, 0], ["Au", "2c", 0, 0.5, 0.25], ["Zn", "2d", 0, 0.5, 0.75], ["Ga", "4e", 0, 0, 0.3781]], "relaxed_in": "r²SCAN", "before_relaxation": {"source": "a calculated one from the Alexandria database", "space_group": "I-4m2", "cell": {"a": 4.47, "c": 10.764}, "sites": [["Sr", "2a", 0, 0, 0], ["Au", "2c", 0, 0.5, 0.25], ["Zn", "2d", 0, 0.5, 0.75], ["Ga", "4e", 0, 0, 0.3794]]}}, "values": {"formation_energy_eV_per_atom": -0.512, "energy_above_hull_meV_per_atom": 33, "cohesive_energy_eV_per_atom": 2.99, "band_gap_eV": 0.0, "states_at_fermi_level_per_eV_per_atom": 0.41, "unenhanced_sommerfeld_coefficient_mJ_per_K2_per_mol_of_atoms": 0.97, "density_g_per_cm3": 7.81, "volume_Å3_per_atom": 20.81, "magnetic_order": "none", "formation_energy_with_spin_orbit_eV_per_atom": -0.521, "band_gap_with_spin_orbit_eV": 0.0, "states_at_fermi_level_with_spin_orbit_per_eV_per_atom": 0.41, "dimensions_of_bonding": 3, "is_polar": false, "nearest_neighbours_Å": {"Ga–Ga": 2.58, "Au–Ga": 2.6, "Zn–Ga": 2.6, "Sr–Ga": 3.39}, "neighbours": {"Sr": "8 Ga at 3.39 Å, 4 Au at 3.45 Å and 4 Zn at 3.45 Å", "Au": "4 Ga at 2.60 Å, 4 Zn at 3.13 Å and 4 Sr at 3.45 Å [distorted cuboctahedron]", "Zn": "4 Ga at 2.60 Å, 4 Au at 3.13 Å and 4 Sr at 3.45 Å [distorted cuboctahedron]", "Ga": "1 Ga at 2.58 Å, 2 Au at 2.60 Å, 2 Zn at 2.60 Å and 4 Sr at 3.39 Å"}, "lowest_mixture_of_other_formulas": [{"formula": "SrAuGa3", "space_group": "Cmcm", "share_of_atoms": 0.568, "formation_energy_eV_per_atom": -0.593, "structure_is_by_analogy": true}, {"formula": "Sr4Zn51", "space_group": "R-3", "share_of_atoms": 0.186, "formation_energy_eV_per_atom": -0.219, "structure_is_from": "the Materials Project"}, {"formula": "SrAuGa", "space_group": "Imm2", "share_of_atoms": 0.178, "formation_energy_eV_per_atom": -0.726, "structure_is_from": "OQMD"}, {"formula": "SrAu2Zn2", "space_group": "I4/mmm", "share_of_atoms": 0.068, "formation_energy_eV_per_atom": -0.558, "structure_is_from": "OQMD"}], "energy_above_that_mixture_meV_per_atom": 33}, "notes_on_the_results": {"notes": ["No lower state came from starting with parallel or opposed spins."]}, "run_times": {"relaxation_and_ground_state": ["The learned potential PET-MAD, first guess at the structure, which DFT may not use (5 atoms): 16 s on 4 vCPUs (AMD EPYC).", "r²SCAN single point, 11 runs: from 6 s (5 atoms, 288 k-points, light settings) to 31 s (10 atoms, 144 k-points, spin-polarised, light settings) on 4 vCPUs (AMD EPYC), summing to 2.9 min.", "r²SCAN relaxation (5 atoms, 400 k-points, 5 steps): 13 s on 4 vCPUs (AMD EPYC).", "r²SCAN single point with band energies (5 atoms, 512 k-points, bands at 199 k-points): 28 s on 4 vCPUs (AMD EPYC).", "r²SCAN single point with density of states (5 atoms, 243 k-points, 1,944-point k-mesh for the density of states): 18 s on 4 vCPUs (AMD EPYC).", "r²SCAN+SOC single point with density of states (5 atoms, 243 k-points, 1,944-point k-mesh for the density of states): 17 s on 16 vCPUs (AMD EPYC).", "Together these used 21 vCPU-minutes."]}}